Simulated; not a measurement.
{"formula": "Sc5Rh", "space_group": "C2/m", "property": "altermagnetism and spin splitting", "method": {"name": "r²SCAN", "program": "dft", "known_error": "Its classing of a given order agreed with a second analysis for all 137 antiferromagnets in our tests, so it is as sure as the calculated order and structure."}, "caution": "The crystal's structure or ground state is in some doubt; see the notes after the results.", "structure": {"cell": {"a": 11.108, "b": 3.377, "c": 7.592, "beta": 111.1}, "sites": [["Sc", "2a", 0, 0, 0], ["Sc", "4i", 0.3304, 0, 0.2005], ["Sc", "4i", 0.3649, 0, 0.629], ["Rh", "2c", 0, 0, 0.5]], "relaxed_in": "r²SCAN", "starting_structure": "a calculated one from the Alexandria database"}, "values": {"is_altermagnet": false, "largest_spin_moment_within_a_sphere_μB": 0.43}, "ground_state": {"method": "r²SCAN", "program": "dft", "energy_above_hull_meV_per_atom": 58, "magnetic_order": "antiferromagnetic"}, "notes_on_the_results": {"notes": ["In the calculated order, spins are parallel out to 3.43 Å, and opposed in all of the Sc2–Sc2 pairs at 4.75 Å and in none of the Sc1–Sc2 pairs at 4.81 Å. An element's sites are numbered as they come in the structure. The real crystal's pattern can be another.", "It isn't an altermagnet, since a translation takes one spin's atoms to the other's, which makes the two spins' bands the same at every k-point. None of the orders that were searched is one.", "The remaining notes are on the crystal's structure and ground state.", "DFT often gives a metal weak moments that the real one lacks, so this one's may not be real."]}}